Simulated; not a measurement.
{"formula": "LaAlSn", "space_group": "I4_1md", "property": "vacancy", "of": {"defect": "Sn vacancy", "charge": 0}, "method": {"name": "r²SCAN supercell, relaxed in a fixed cell", "program": "dft", "known_error": "In 25 pure metals the vacancy's energy was 0.3 eV from the measured one on average and up to 1.1 eV off; no alloy or metallic compound was checked, and of magnetic compounds only two oxides, whose O vacancies were 0.3 and 0.9 eV too high."}, "notes": ["It is in a supercell of 54 atoms that repeats every 12.4 Å.", "Its cell was run without spin, so no moment was looked for. The defect shifts the Fermi level of so small a cell, so the energy can lie 0.5 eV above a lone defect's.", "In the compound the chemical potential of Sn is at most its element's, and wherever it is lower, the vacancy costs less by as much.", "The values leave out spin–orbit coupling."], "caution": "Some of these results are doubtful; see the notes after them.", "structure": {"cell": {"a": 4.543, "c": 15.708}, "sites": [["La", "4a", 0, 0, 0], ["Al", "4a", 0, 0, 0.4163], ["Sn", "4a", 0, 0, 0.5823]], "relaxed_in": "r²SCAN", "starting_structure": "a calculated one from the Alexandria database"}, "values": {"formation_energy_with_its_atom_put_in_its_element_eV": 1.12, "the_same_with_no_atom_moved_eV": 2.46, "element_as": "grey Sn (space group Fd-3m)", "change_of_net_moment_muB": null}, "ground_state": {"method": "r²SCAN", "program": "dft", "energy_above_hull_meV_per_atom": 0, "magnetic_order": "none"}, "notes_on_the_results": {"notes": ["The energy with no atom moved is rough, since it adds the gain by relaxing as found on the relaxation's coarser k-points.", "Relaxing moves the nearest atoms: 3 Al by 0.98 Å inwards on average. The distances that shorten by 0.4 Å or more, to under 3.6 Å, are 3 Al–Al from 4.54 to 2.85 Å.", "The final run's finer k-points raised the vacancy's energy by 0.30 eV, which is included. A learned potential (PET-OMat) gave DFT its first guess. It finds the crystal itself ready to distort, which may be its own error, so it didn't look for other minima, and one may be lower. From the undistorted crystal, DFT reached the same energy.", "The remaining notes are on the crystal's structure and ground state.", "The ground state's bands, in r²SCAN, touch or overlap only slightly, and that functional can close a real gap."]}, "run_times": {"this_property": ["The learned potential PET-OMat, relaxations of a supercell with a vacancy (53 atoms, 1 defect position): 52 s on 16 vCPUs (AMD EPYC).", "r²SCAN relaxation in a fixed cell, 3 runs (16 k-points): from 38 s (54 atoms, 5 steps) to 68 s (53 atoms, 9 steps) on 16 vCPUs (AMD EPYC), summing to 2.5 min.", "r²SCAN single point, 2 runs (6 atoms): 4 s (144 k-points) and 36 s (1,125 k-points) on 4 vCPUs.", "r²SCAN single point, 2 runs (53 atoms): 25 s (16 k-points) and 2.5 min (5×5×5 k-mesh) on 16 vCPUs (Intel Xeon).", "Together these used 1.7 vCPU-hours.", "Its runs, timed or not, include those on the perfect crystal, but not any shared ones behind its element's energy."]}}